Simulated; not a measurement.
{"formula": "Tl3MnSb2Se6", "space_group": "C2/m", "property": "magnetic ground state among collinear orders", "method": {"name": "r²SCAN+rVV10", "program": "dft", "known_error": "On metals of V to Ni other than oxides and halides in our tests, it told rightly whether a magnet has a net moment or is an antiferromagnet in 82 of 96, made strong magnets' net moments 14% too large on average, and gave moments to 13 of 22 that have no magnetic order. Its competing phases and elements may have used any of our builds. Put on one zero, their energies agreed within 0.13 meV per atom in nine of ten, but about one magnetic run in fifty ended in another state."}, "notes": ["The moments are spins alone, and a site's is that within a sphere whose radius is about 0.4 of its atom's shortest bond.", "A label such as Se1 counts that element's sites, in the structure's order.", "The values with spin–orbit coupling rest on a further run, with no atom moved and the spins started along c. All the others leave it out.", "The polarisation is averaged over about 0.1 eV.", "Moments that are too large can reverse the polarisation's sign, as they do in iron.", "In our tests, without rVV10, r²SCAN made most magnetic metals' net moments too large, a few by over half. A weak moment can be several times too large, and even a large one may not be real.", "Without a U, r²SCAN+rVV10 can turn an insulating sulfide or selenide with moments into a metal, as r²SCAN did GaV₄S₈ in our tests, though most such metals had no gap in HSE06 either."], "caution": "Some of these results are doubtful; see the notes after them.", "values": {"magnetic_order": "ferromagnetic", "kind_of_order_is_decided_in_this_method": true, "net_moment_μB_per_formula_unit": 4.08, "magnetisation_T": 0.15, "site_moments_μB": {"Mn": 4.23, "Se1": -0.05, "Se2": -0.05}, "spin_polarisation_at_fermi_level_percent": 83, "with_spin_orbit": {"sizes_of_spin_moments_μB": {"Mn": 4.23}, "net_spin_moment_μB_per_formula_unit": 4.1}, "without_it_on_the_same_k_points": {"sizes_of_spin_moments_μB": {"Mn": 4.23}, "net_spin_moment_μB_per_formula_unit": 4.07}, "list_of_orders": [{"order": "parallel spins", "energy_meV_per_magnetic_atom": 0}, {"order": "spins opposed in half of the Mn–Mn pairs at 7.03 Å, none at 7.05 Å and none at 7.75 Å", "energy_meV_per_magnetic_atom": 36}, {"order": "spins opposed in half of the Mn–Mn pairs at 7.03 Å, all at 7.05 Å and all at 7.75 Å", "energy_meV_per_magnetic_atom": 50}, {"order": "spins opposed in all of the Mn–Mn pairs at 7.03 Å, none at 7.05 Å and all at 7.75 Å", "energy_meV_per_magnetic_atom": 54}]}, "structure": {"cell": {"a": 7.044, "b": 12.178, "c": 7.753, "beta": 107.69}, "sites": [["Tl", "2a", 0, 0, 0], ["Tl", "4g", 0, 0.3283, 0], ["Mn", "2d", 0, 0.5, 0.5], ["Sb", "4h", 0, 0.1658, 0.5], ["Se", "4i", 0.2538, 0, 0.7101], ["Se", "8j", 0.2261, 0.3422, 0.7064]], "relaxed_in": "r²SCAN+rVV10", "starting_structure": "a calculated one from the Alexandria database"}, "ground_state": {"method": "r²SCAN+rVV10", "program": "dft", "energy_above_hull_meV_per_atom": 15}, "notes_on_the_results": {"notes": ["By their coarse meshes of k-points, the list's energies can be several meV off.", "This is the lowest state found from seven collinear starts. The list's distances and energies, per Mn, are from rougher runs with fewer k-points, on the structure relaxed from parallel spins. With the two compared states relaxed and with the full k-points, the best other state of short period (spins opposed in half of the pairs at 7.03 Å, all at 7.05 Å and all at 7.75 Å) lies 55 meV per Mn higher. An order that turns over less often, as with two layers up and two down, or unevenly, as with one spin in four, lies closer to parallel spins, at +36 meV per Mn in the rougher runs, but isn't counted as the best other state. The list leaves out further states, from +56 up.", "The ground state's Fermi level lies about 0.4 eV below a gap of about 0.5 eV, with 1 hole between them for every 12 atoms. It isn't a half-metal: the minority spin has a gap of 0.78 eV, but the Fermi level lies 0.12 eV below it."]}}